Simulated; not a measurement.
{"material": "amorphous SiO₂/largely crystalline HfO₂ with an oxide layer of 75% Ba and 25% Mg", "family": "dipole layers between amorphous silica and largely crystalline hafnia", "design": {"dopant": "Ba", "codopant": "Mg", "share": 25}, "added_cations_1e14_per_cm2": {"Ba": 5.44, "Mg": 1.81}, "method": "Learned potentials made this structure. NEP89 quenched the two films, and PET-MAD relaxed them, and then, with every mass set to 25 u, melted the middle of the stack at 5000 K, held it at 3200 K for 4.5 ps, cooled it to 1400 K in 9 ps and then to 100 K, and relaxed it. r²SCAN at 500 eV (PAW, Γ point, dipole correction) then relaxed it for up to 12 steps, towards 0.12 eV/Å. Atoms tagged 0 stayed where the potentials put them, and those tagged 2 moved as one body. The undoped stacks' and crystalline oxides' values were calculated beforehand in the DFT code, with the same PAW files. A threshold shift is the vacuum step of a blank, which is the same stack with a layer of HfO₂, less this stack's.", "check_against_measurements": "This method missed its check: for six elements, differences between mean shifts were 0.32 V off, where 0.25 was allowed and predicting no change gives 0.44. That supports a large change's direction, and not its size. The other quantities are unchecked. No measured shift was compared for Ba.", "limits": "There is no silicon channel, gate metal or fixed charge, and the layer was put at the interface by hand. The potentials have no explicit long-range electrostatics. PET-MAD's energies favour large dipoles more than r²SCAN's do, so it probably exaggerates differences between layers. The slab's free faces can set its gap. The melt's height is fixed by an assumed volume for each oxide, which the added thickness mostly repeats.", "note": "This is one small glass. Its step scatters from glass to glass by 0.6 to 1.2 V, depending on the layer, so only the mean of many is a prediction. A state's shares are as the DFT code divides it among the atoms, and another division would give other shares.", "zero_of_the_shifts": "The blank only adds HfO₂ to HfO₂, which should shift nothing, yet its vacuum step lies 0.26 ± 0.05 V from that of the stack with no layer, for an unknown cause. So the zero of these shifts is unsure by about that much, and those from the blank were mostly more negative than the measured ones.", "threshold_shift_of_all_cells_V": {"mean": -1.314, "standard_error": 0.082, "cells": 126, "mean_from_the_stack_with_no_layer": -1.048}, "r2SCAN": {"vacuum_step_hafnia_less_silica_eV": -0.97, "slab_gap_eV": 4.442, "highest_filled_state_shares": {"O": 0.94, "Si": 0.04, "Hf": 0.0, "Mg": 0.01, "Ba": 0.0}, "lowest_empty_state_shares": {"O": 0.48, "Si": 0.01, "Hf": 0.48, "Mg": 0.02, "Ba": 0.02}, "threshold_shift_V": -0.574, "largest_force_left_eV_per_angstrom": 0.07, "dopants": {"Ba": {"effective_coordination_number": 6.67, "oxygen_bond_angstrom": 2.728, "share_of_its_oxygens_on_Si": 0.63, "share_of_its_oxygens_on_Hf": 0.57}, "Mg": {"effective_coordination_number": 4.4, "oxygen_bond_angstrom": 1.99, "share_of_its_oxygens_on_Si": 0.44, "share_of_its_oxygens_on_Hf": 0.67}}, "Si_O_Si_bridges": 40, "oxygens_on_one_Si": 16, "O_O_bonds": 0}, "structure_from_the_learned_potentials": {"cell_angstrom": [10.5, 10.5, 29.0], "elements": "O Si Si Si O O O Si O O O O O O O Si O O Si Si O O Si O O Si O O Si O Si O Si O Si O O O Si O O O O O Si Si O O O Si O O O O Si O O Si O O O O O Si O Si O Si Si Si O O O O O Hf O Hf O O Hf Hf Hf Hf Hf O O O Hf O O O O Hf O Hf O O O O O O O O O O O O O Hf O Hf Hf O Hf Hf O O O O Hf Hf O O O Hf O O Hf O Hf Hf Hf O O O Hf O O O O Hf O O Mg Ba Ba O O O O Ba O Mg Ba O O O Ba Ba", "tags": "1110101001101010110001001000111010000111111011110110101010000101001110101111211111112121212222212212122212221221222111112111222111222211221221211111111111111111", "positions_angstrom": [[3.132, 2.512, 14.888], [6.886, 9.06, 10.372], [4.356, 9.385, 12.012], [6.634, 8.382, 7.283], [10.23, 7.565, 14.742], [3.826, 2.789, 8.598], [7.271, 0.035, 10.866], [9.465, 2.589, 8.05], [0.504, 2.255, 7.587], [0.243, 2.021, 11.991], [1.059, 7.375, 10.389], [0.215, 10.23, 7.544], [9.098, 6.44, 12.492], [9.564, 5.928, 5.863], [5.692, 8.552, 11.403], [0.152, 10.073, 5.909], [1.912, 3.283, 10.434], [6.213, 3.126, 10.736], [8.408, 1.641, 5.614], [4.251, 2.934, 7.058], [5.741, 6.997, 7.285], [4.311, 0.354, 11.499], [5.97, 5.375, 7.206], [7.142, 5.053, 6.142], [9.582, 5.696, 10.109], [5.689, 0.572, 5.876], [8.088, 7.968, 6.74], [10.138, 7.206, 8.174], [0.612, 2.273, 10.489], [0.099, 2.197, 15.152], [5.931, 4.541, 10.166], [8.391, 1.663, 7.249], [2.952, 4.103, 9.456], [6.766, 9.087, 8.725], [2.854, 0.858, 5.922], [1.548, 0.157, 5.249], [4.211, 0.313, 5.206], [1.135, 0.866, 9.775], [0.427, 6.303, 9.335], [6.908, 5.665, 11.01], [4.244, 4.89, 10.102], [2.244, 8.531, 15.176], [3.21, 8.41, 11.426], [4.683, 4.481, 6.759], [9.736, 0.858, 15.084], [3.882, 9.106, 15.329], [5.612, 1.869, 13.408], [9.678, 2.537, 9.673], [3.076, 2.492, 5.996], [0.86, 8.672, 14.304], [1.722, 5.256, 8.954], [6.43, 4.784, 8.641], [2.23, 6.268, 12.652], [9.149, 4.119, 7.654], [8.398, 6.39, 11.021], [2.651, 0.53, 7.532], [4.323, 9.228, 13.708], [9.586, 7.378, 6.64], [9.504, 0.503, 5.215], [8.792, 3.213, 5.215], [6.974, 1.133, 5.025], [4.147, 4.092, 13.09], [6.045, 9.573, 6.37], [4.497, 2.896, 14.051], [5.433, 1.809, 6.912], [8.686, 4.574, 6.16], [1.007, 8.608, 12.698], [9.125, 6.369, 14.129], [1.913, 7.53, 11.777], [1.196, 0.878, 8.166], [9.82, 4.988, 14.575], [10.424, 8.464, 5.743], [9.972, 2.798, 18.108], [1.509, 4.145, 16.49], [1.425, 2.759, 20.217], [4.856, 6.57, 17.653], [10.144, 1.229, 22.16], [3.203, 3.461, 19.784], [4.917, 7.736, 20.34], [8.26, 7.912, 20.292], [6.915, 1.936, 15.012], [6.778, 3.717, 19.809], [10.282, 8.964, 19.779], [6.457, 8.951, 19.822], [6.644, 5.008, 23.548], [9.684, 7.9, 18.206], [4.895, 8.96, 23.913], [6.283, 0.521, 16.106], [4.895, 7.592, 22.442], [8.301, 2.402, 20.244], [3.139, 3.757, 21.962], [6.643, 6.475, 22.154], [10.147, 3.757, 21.965], [10.143, 5.006, 23.551], [3.141, 1.228, 22.157], [3.46, 3.799, 16.544], [4.89, 3.71, 23.913], [1.396, 8.956, 23.914], [3.469, 4.932, 18.497], [10.142, 6.476, 22.158], [4.616, 10.145, 19.351], [1.395, 3.71, 23.925], [1.392, 0.899, 23.975], [8.393, 0.903, 23.974], [1.549, 9.825, 19.094], [8.39, 6.154, 23.972], [6.65, 3.755, 21.965], [4.894, 0.901, 23.967], [3.346, 7.694, 18.173], [4.894, 2.342, 22.441], [6.651, 9.005, 21.959], [5.196, 0.812, 17.802], [1.393, 7.591, 22.44], [1.392, 6.153, 23.972], [8.394, 7.593, 22.44], [8.221, 6.402, 18.683], [3.654, 2.303, 18.019], [6.987, 10.361, 18.497], [7.666, 6.718, 14.645], [1.391, 7.66, 20.36], [10.143, 10.253, 23.545], [3.076, 8.775, 19.808], [6.599, 7.71, 18.16], [4.964, 2.793, 20.375], [3.145, 6.477, 22.158], [6.646, 10.256, 23.544], [10.146, 9.006, 21.958], [8.525, 4.937, 19.935], [8.452, 1.408, 18.293], [9.499, 0.188, 19.404], [1.393, 2.344, 22.449], [8.395, 2.346, 22.447], [3.142, 10.253, 23.544], [8.398, 3.711, 23.924], [0.23, 10.142, 14.568], [4.138, 5.586, 16.077], [3.142, 5.005, 23.549], [6.647, 1.227, 22.154], [6.532, 2.354, 18.292], [4.895, 6.153, 23.975], [8.397, 8.96, 23.915], [9.887, 3.854, 16.332], [3.143, 9.005, 21.957], [4.924, 8.007, 15.919], [5.883, 1.423, 11.413], [1.449, 3.912, 13.288], [9.646, 10.265, 11.704], [5.376, 3.289, 15.442], [3.79, 10.354, 16.369], [6.309, 5.282, 18.574], [9.298, 0.408, 16.595], [1.229, 6.709, 17.172], [8.147, 2.901, 16.165], [10.023, 3.504, 19.984], [5.115, 6.34, 13.524], [8.438, 0.828, 14.102], [9.276, 5.509, 17.269], [8.132, 7.979, 10.642], [1.467, 0.984, 17.283], [7.695, 8.818, 16.08]]}, "structure_after_r2SCAN": {"cell_angstrom": [10.5, 10.5, 29.0], "elements": "O Si Si Si O O O Si O O O O O O O Si O O Si Si O O Si O O Si O O Si O Si O Si O Si O O O Si O O O O O Si Si O O O Si O O O O Si O O Si O O O O O Si O Si O Si Si Si O O O O O Hf O Hf O O Hf Hf Hf Hf Hf O O O Hf O O O O Hf O Hf O O O O O O O O O O O O O Hf O Hf Hf O Hf Hf O O O O Hf Hf O O O Hf O O Hf O Hf Hf Hf O O O Hf O O O O Hf O O Mg Ba Ba O O O O Ba O Mg Ba O O O Ba Ba", "tags": "1110101001101010110001001000111010000111111011110110101010000101001110101111211111112121212222212212122212221221222111112111222111222211221221211111111111111111", "positions_angstrom": [[3.235, 2.191, 14.72], [6.946, 8.904, 10.359], [4.407, 9.173, 11.937], [6.634, 8.382, 7.283], [10.306, 7.233, 14.652], [3.826, 2.789, 8.598], [7.384, -0.159, 10.907], [9.465, 2.589, 8.05], [0.504, 2.255, 7.587], [0.212, 1.907, 11.974], [1.082, 7.244, 10.332], [0.215, 10.23, 7.544], [9.182, 6.224, 12.407], [9.564, 5.928, 5.863], [5.764, 8.356, 11.369], [0.152, 10.073, 5.909], [1.884, 3.237, 10.422], [6.194, 2.936, 10.563], [8.408, 1.641, 5.614], [4.251, 2.934, 7.058], [5.741, 6.997, 7.285], [4.369, 0.134, 11.394], [5.97, 5.375, 7.206], [7.142, 5.053, 6.142], [9.608, 5.547, 10.009], [5.689, 0.572, 5.876], [8.088, 7.968, 6.74], [10.138, 7.206, 8.174], [0.579, 2.228, 10.488], [0.183, 1.835, 15.052], [5.93, 4.405, 10.138], [8.391, 1.663, 7.249], [2.947, 4.056, 9.461], [6.766, 9.087, 8.725], [2.854, 0.858, 5.922], [1.548, 0.157, 5.249], [4.211, 0.313, 5.206], [1.133, 0.836, 9.766], [0.434, 6.21, 9.268], [6.955, 5.447, 11.032], [4.256, 4.806, 10.124], [2.307, 8.179, 15.097], [3.285, 8.19, 11.314], [4.683, 4.481, 6.759], [9.804, 0.51, 14.976], [3.929, 8.775, 15.237], [5.725, 1.598, 13.258], [9.659, 2.508, 9.666], [3.076, 2.492, 5.996], [0.932, 8.345, 14.226], [1.741, 5.175, 8.883], [6.43, 4.784, 8.641], [2.327, 6.011, 12.506], [9.149, 4.119, 7.654], [8.434, 6.195, 10.964], [2.651, 0.53, 7.532], [4.345, 8.987, 13.624], [9.586, 7.378, 6.64], [9.504, 0.503, 5.215], [8.792, 3.213, 5.215], [6.974, 1.133, 5.025], [4.279, 3.826, 12.979], [6.045, 9.573, 6.37], [4.613, 2.609, 13.92], [5.433, 1.809, 6.912], [8.686, 4.574, 6.16], [1.101, 8.336, 12.63], [9.196, 6.054, 14.036], [2.0, 7.302, 11.682], [1.196, 0.878, 8.166], [9.881, 4.662, 14.458], [10.424, 8.464, 5.743], [10.018, 2.407, 17.969], [1.582, 3.773, 16.361], [1.484, 2.327, 20.053], [4.906, 6.163, 17.541], [10.186, 0.77, 22.01], [3.261, 3.049, 19.645], [4.962, 7.273, 20.184], [8.305, 7.469, 20.15], [6.986, 1.557, 14.884], [6.827, 3.298, 19.672], [10.326, 8.538, 19.636], [6.49, 8.518, 19.675], [6.686, 4.548, 23.398], [9.718, 7.511, 18.055], [4.938, 8.5, 23.762], [6.337, 0.162, 15.994], [4.938, 7.132, 22.292], [8.352, 1.974, 20.102], [3.182, 3.298, 21.812], [6.686, 6.016, 22.004], [10.19, 3.298, 21.815], [10.186, 4.547, 23.401], [3.184, 0.769, 22.007], [3.533, 3.416, 16.413], [4.933, 3.251, 23.763], [1.439, 8.497, 23.764], [3.552, 4.545, 18.392], [10.185, 6.017, 22.008], [4.662, 9.706, 19.224], [1.438, 3.25, 23.775], [1.435, 0.44, 23.825], [8.436, 0.444, 23.824], [1.597, 9.389, 18.975], [8.433, 5.695, 23.822], [6.693, 3.296, 21.815], [4.937, 0.442, 23.817], [3.39, 7.292, 18.016], [4.937, 1.882, 22.291], [6.694, 8.546, 21.809], [5.243, 0.417, 17.696], [1.436, 7.132, 22.289], [1.435, 5.694, 23.822], [8.437, 7.134, 22.29], [8.263, 5.98, 18.554], [3.712, 1.914, 17.884], [7.031, 9.966, 18.394], [7.732, 6.38, 14.554], [1.435, 7.199, 20.2], [10.186, 9.794, 23.395], [3.118, 8.332, 19.666], [6.648, 7.308, 18.017], [5.01, 2.348, 20.227], [3.188, 6.018, 22.008], [6.689, 9.797, 23.394], [10.188, 8.546, 21.808], [8.574, 4.512, 19.801], [8.501, 1.001, 18.168], [9.575, -0.231, 19.24], [1.436, 1.885, 22.298], [8.438, 1.886, 22.296], [3.185, 9.793, 23.394], [8.441, 3.252, 23.773], [0.32, 9.815, 14.475], [4.189, 5.212, 15.954], [3.185, 4.546, 23.399], [6.69, 0.768, 22.004], [6.591, 1.967, 18.15], [4.938, 5.694, 23.825], [8.44, 8.5, 23.765], [9.949, 3.475, 16.201], [3.186, 8.545, 21.807], [4.968, 7.659, 15.784], [5.946, 1.222, 11.29], [1.575, 3.671, 13.255], [9.799, 10.042, 11.603], [5.468, 2.944, 15.334], [3.831, 10.003, 16.294], [6.369, 4.87, 18.448], [9.359, 0.036, 16.472], [1.278, 6.331, 17.036], [8.217, 2.522, 16.018], [10.073, 3.088, 19.842], [5.184, 6.094, 13.432], [8.523, 0.467, 13.978], [9.361, 5.107, 17.168], [8.154, 7.772, 10.557], [1.485, 0.627, 17.252], [7.752, 8.464, 15.991]]}, "run_times": ["melt and quench of 2 cells with the learned potential PET-MAD, 64 runs (160 atoms): 1,938 to 5,224 s each on 4 vCPUs (AMD EPYC, Intel Xeon).", "r²SCAN relaxation, 127 runs (160 atoms): 118 to 1,087 s each on 16 vCPUs (AMD EPYC, Intel Xeon).", "HSE06 single point, 4 runs (160 atoms): 480 to 941 s each on 16 vCPUs (AMD EPYC, Intel Xeon)."]}